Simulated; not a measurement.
{"formula": "Sc10Sn3Bi3", "space_group": "P-62m", "property": "magnetic ground state among collinear orders", "method": {"name": "r²SCAN", "program": "dft", "known_error": "On metals with no moment on V to Ni or in an f shell in our tests, it told rightly whether a magnet has a net moment or is an antiferromagnet in 4 of 7, gave moments to 7 of 18 that have no magnetic order, and made weak magnets' moments several times too large. Its competing phases and elements may have used any of our builds. Put on one zero, their energies agreed within 0.13 meV per atom in nine of ten, but about one magnetic run in fifty ended in another state."}, "notes": ["The moments are spins alone, and a site's is that within a sphere whose radius is about 0.4 of its atom's shortest bond.", "A label such as Sc1 counts that element's sites, in the structure's order.", "The values with spin–orbit coupling rest on a further run, with no atom moved and the spins started along c. All the others leave it out.", "The polarisation is averaged over about 0.1 eV."], "caution": "Some of these results are doubtful; see the notes after them.", "structure": {"cell": {"a": 8.535, "c": 6.054}, "sites": [["Sc", "3f", 0.2408, 0, 0], ["Sc", "3g", 0.7612, 0, 0.5], ["Sc", "4h", "1/3", "2/3", 0.2439], ["Sn", "3f", 0.6116, 0, 0], ["Bi", "3g", 0.3916, 0, 0.5]], "relaxed_in": "r²SCAN", "starting_structure": "a calculated one from the Alexandria database"}, "values": {"magnetic_order": "ferromagnetic", "kind_of_order_is_decided_in_this_method": true, "net_moment_μB_per_formula_unit": 4.01, "magnetisation_T": 0.12, "site_moments_μB": {"Sc1": 0.15, "Sc2": 0.2, "Sc3": 0.42, "Sn": -0.05, "Bi": -0.04}, "spin_polarisation_at_fermi_level_percent": 7, "with_spin_orbit": {"sizes_of_spin_moments_μB": {"Sc": {"from": 0.16, "to": 0.42}}, "net_spin_moment_μB_per_formula_unit": 4.13}, "without_it_on_the_same_k_points": {"sizes_of_spin_moments_μB": {"Sc": {"from": 0.15, "to": 0.42}}, "net_spin_moment_μB_per_formula_unit": 4.03}, "list_of_orders": [{"order": "parallel spins", "energy_meV_per_magnetic_atom": 0}, {"order": "no moments", "energy_meV_per_magnetic_atom": 18.1}]}, "ground_state": {"method": "r²SCAN", "program": "dft", "energy_above_hull_meV_per_atom": 6}, "notes_on_the_results": {"notes": ["By their coarse meshes of k-points, the list's energies can be several meV off.", "DFT often gives a metal weak moments that the real one lacks, so this one's may not be real.", "This is the lowest state found from seven collinear starts. The list's distances and energies, per magnetic atom, are from rougher runs with fewer k-points, on the structure relaxed from parallel spins. With the two compared states relaxed and with the full k-points, the best other state lies 18.6 meV per magnetic atom higher. The atoms that count as magnetic here are 2/5 of the Sc."]}}